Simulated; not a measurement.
{"formula": "Ca3Al2N4", "space_group": "Pnnm", "property": "band gap", "method": {"name": "HSE06, without phonons or spin–orbit coupling, but for the values that name the coupling", "program": "dft", "known_error": "In our tests on 150 semiconductors to which it gave 1 to 4 eV, HSE06 missed the measured gap by 0.3 eV on average, and was up to about 1 eV too narrow in ionic ones."}, "notes": ["HSE06's band edges were sought on its k-mesh, at points where the ground state's bands lie at or near their edges, and where its own levels pointed to a narrower gap. So a place that symmetry doesn't fix is usually taken from those bands, and is only rough.", "Coordinates of k are in the reciprocal axes of the conventional cell."], "structure": {"cell": {"a": 5.841, "b": 12.807, "c": 3.258}, "sites": [["Ca", "2a", 0, 0, 0], ["Ca", "4g", 0.2843, 0.2004, 0], ["Al", "4g", 0.1136, 0.4186, 0], ["N", "4g", 0.2126, 0.5599, 0], ["N", "4g", 0.2979, 0.8435, 0]], "relaxed_in": "r²SCAN", "starting_structure": "a calculated one from the Alexandria database"}, "values": {"band_gap_eV": 2.85, "gap_type": "indirect", "valence_top_at": "near k = (0.4, 0, 0)", "conduction_bottom_at": "Γ", "least_direct_gap_eV": 3.03, "least_direct_gap_at": "Γ", "band_gap_with_spin_orbit_eV": 2.85}, "ground_state": {"method": "r²SCAN", "program": "dft", "energy_above_hull_meV_per_atom": 33, "band_gap_eV": 2.19, "magnetic_order": "none"}, "notes_on_the_results": {"notes": ["Spin–orbit coupling doesn't change the gap in r²SCAN on this structure, and so is taken not to change HSE06's.", "The remaining notes are on the crystal's structure and ground state.", "The crystal lies 33 meV per atom above another structure of this formula, a measured one (COD 4321678) in space group P2_12_12_1."]}, "run_times": {"this_property": ["HSE06 single point with band energies (18 atoms, 40 k-points, bands at 6 k-points): 18 s on 16 vCPUs (Intel Xeon).", "r²SCAN+SOC single point with band energies (18 atoms, 40 k-points, with a search for the band edges over many further k-points): 10 s on 16 vCPUs (AMD EPYC).", "Together these used 7.5 vCPU-minutes.", "Of these, the runs added for a study of the band edges with spin–orbit coupling (methods run: r²SCAN+SOC) used 2.7 vCPU-minutes.", "A calculation may also rest on runs that weren't added for it."]}}